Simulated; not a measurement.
{"formula": "HoWC2", "space_group": "Pnma", "property": "relaxed structure and formation energy", "method": {"name": "r²SCAN", "program": "our DFT code", "known_error": "On compounds of trivalent lanthanides with 4f in the core in our tests, it missed measured volumes by 1.5% and five formation enthalpies by 0.1 eV per atom on average. Its competing phases and elements may have used one too. Put on one zero, their energies agreed within 0.13 meV per atom in nine of ten, but about one magnetic run in fifty ended in another state."}, "notes": ["A learned potential took the relaxation's first steps, and DFT finished it. No distortion of lower symmetry was looked for, except any that an order of spins or orbitals brings, so the crystal may be unstable against one.", "The values with spin–orbit coupling rest on a further run, with no atom moved. All the others leave it out. In our tests on six compounds, our DFT code and VASP differed by 0.01 eV per atom on average in the coupling's effect on the formation energy. The coupling's change in the states at the Fermi level is from a coarse mesh of k-points, which in our tests left it up to 0.06 per eV per atom off.", "The hull is built from a list of measured and predicted phases of these elements, in the same method. Most of those were relaxed by a learned potential and then loosely by DFT, which in a few left the potential's cell as it was.", "The states at the Fermi level are averaged over about 0.1 eV.", "A label such as C1 counts that element's sites, in the structure's order.", "Our list of phases has no other structure of this formula, so none was compared.", "Ho is calculated as trivalent, with its 4f electrons held in the core, so their moment and levels are left out. Its PAW file is pslibrary's, regenerated with an added f projector that was set by agreement with VASP.", "Holding 4f in the core leaves false steps in formation energy from one lanthanide to the next. The energy above the hull mostly cancels these steps. A frozen 4f shell overstates the lanthanides' contraction.", "Its values with spin–orbit coupling are our DFT code's without it, plus the changes that VASP finds in r²SCAN, since our DFT code can't add it with our PAW files that hold 4f electrons in the core."], "structure": {"cell": {"a": 5.698, "b": 3.353, "c": 10.743}, "sites": [["Ho", "4c", 0.0866, 0.25, 0.1372], ["W", "4c", 0.402, 0.25, 0.889], ["C", "4c", 0.1589, 0.25, 0.7529], ["C", "4c", 0.2239, 0.25, 0.4838]], "relaxed_in": "r²SCAN", "before_relaxation": {"source": "a calculated one from the Materials Project", "space_group": "Pnma", "cell": {"a": 5.699, "b": 3.36, "c": 10.75}, "sites": [["Ho", "4c", 0.0856, 0.25, 0.1375], ["W", "4c", 0.4026, 0.25, 0.8892], ["C", "4c", 0.1592, 0.25, 0.753], ["C", "4c", 0.2241, 0.25, 0.4838]]}}, "values": {"formation_energy_eV_per_atom": -0.427, "energy_above_hull_meV_per_atom": 0, "band_gap_eV": 0.0, "states_at_fermi_level_per_eV_per_atom": 0.28, "unenhanced_sommerfeld_coefficient_mJ_per_K2_per_mol_of_atoms": 0.65, "density_g_per_cm3": 12.06, "volume_Å3_per_atom": 12.83, "magnetic_order_without_4f_moments": "none", "formation_energy_with_spin_orbit_eV_per_atom": -0.408, "band_gap_with_spin_orbit_eV": 0.0, "states_at_fermi_level_with_spin_orbit_per_eV_per_atom": 0.28, "dimensions_of_bonding": 3, "is_polar": false, "nearest_neighbours_Å": {"W–C": 2.01, "Ho–C": 2.44}, "neighbours": {"Ho": "7 C at 2.44 to 2.59 Å, 7 W at 3.18 to 3.37 Å and 4 Ho (2 at 3.35 and 2 at 3.53 Å)", "W": "5 C at 2.01 to 2.29 Å, 4 W (2 at 3.12 and 2 at 3.35 Å) and 7 Ho at 3.18 to 3.37 Å [WC₅ trigonal bipyramid]", "C1": "2 W at 2.01 and 2.11 Å (180° apart) and 4 Ho (2 at 2.48 and 2 at 2.54 Å)", "C2": "3 W (2 at 2.09 and 1 at 2.29 Å) and 3 Ho (1 at 2.44 and 2 at 2.59 Å)"}, "lowest_mixture_of_other_formulas": [{"formula": "Ho5W2C7", "space_group": "Cmmm", "share_of_atoms": 0.7, "formation_energy_eV_per_atom": -0.531, "structure_is_by_analogy": true}, {"formula": "WC", "space_group": "P-6m2", "share_of_atoms": 0.3, "formation_energy_eV_per_atom": -0.177, "structure_is_from": "the Materials Project"}], "energy_above_that_mixture_meV_per_atom": -3}, "notes_on_the_results": {"notes": ["Through its 7 C, Ho shares faces with 2 Ho, edges with 4 Ho and 7 W, and corners with 4 Ho and 3 W. Through its 5 C, W shares edges with 7 Ho and 2 W, and corners with 3 Ho and 4 W (W–C–W 107 to 180°).", "The formation energy is relative to hcp Ho (taken without spin, though weak 5d moments would lower that metal by about 20 meV per atom in r²SCAN with 4f frozen), bcc W and graphite.", "The relaxed crystal is itself among the listed phases, one from the Materials Project, and the Materials Project or the COD lists a sample in its space group.", "No lower state came from starting with parallel spins.", "Its electrons could fill whole bands, but these overlap the next by at least 0.74 eV."]}, "run_times": {"relaxation_and_ground_state": ["The learned potential PET-OMat, first guess at the structure, which DFT may not use (16 atoms): 10 s on 4 vCPUs (AMD EPYC).", "Our DFT code, r²SCAN single point, 2 runs (16 atoms): 15 s (60 k-points, spin-polarised) and 15 s (162 k-points, light settings) on 4 vCPUs (AMD EPYC).", "Our DFT code, r²SCAN single point, 3 runs (16 atoms): from 11 s (162 k-points, spin-polarised, light settings) to 13 s (448 k-points) on 16 vCPUs (AMD EPYC), summing to 35 s.", "Our DFT code, r²SCAN relaxation, 2 runs (16 atoms): 11 s (210 k-points, 6 steps) and 21 s (448 k-points, 4 steps) on 16 vCPUs (AMD EPYC).", "Our DFT code, r²SCAN single point with band energies (16 atoms, 240 k-points, bands at 222 k-points): 19 s on 16 vCPUs (AMD EPYC)."]}}